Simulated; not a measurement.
{"formula": "YIrH6", "space_group": "R-3m", "property": "elastic stiffness", "method": {"name": "r²SCAN, from the stresses under strains of about 1% with the atoms relaxed, at 0 K", "program": "dft", "known_error": "In our tests of r²SCAN on semiconductors and insulators without moments, the bulk modulus was typically 6% from the measured one (167 crystals), and the shear modulus 4%, mostly too high (57)."}, "notes": ["The constants are the independent ones, in Voigt's notation, with x along a and y in the plane of a and b.", "The first three moduli are a polycrystal's, as Hill's means of Reuss's and Voigt's bounds, and they give the sound speeds and the Debye temperature. The hydrostatic bulk modulus is a single crystal's, in the limit of zero pressure. The minimum conductivity is Cahill's estimate of what vibrations alone would carry in the same solid fully disordered, at high temperature, and isn't the crystal's.", "An elastically stable crystal can still have unstable vibrations.", "The values leave out spin–orbit coupling.", "The remaining notes are on the crystal's structure and ground state.", "The gap in r²SCAN is typically 20 to 30% too narrow, by our tests.", "With spin–orbit coupling a gap in r²SCAN is usually too narrow, so it needn't be nearer the real one than the gap without."], "structure": {"cell": {"a": 4.45, "c": 11.692}, "sites": [["Y", "3a", 0, 0, 0], ["Ir", "3b", 0, 0, 0.5], ["H", "18h", 0.1563, 0.8437, 0.2452]], "relaxed_in": "r²SCAN", "starting_structure": "a calculated one, made by putting other elements into a structure from the Materials Project or the Crystallography Open Database and relaxing it with the learned potential PET-OMat"}, "values": {"bulk_modulus_GPa": 85.4, "shear_modulus_GPa": 48.7, "young_modulus_GPa": 123, "poisson_ratio": 0.26, "elastically_stable": true, "elastic_constants_GPa": {"C11": 172, "C12": 45.3, "C13": 46.2, "C33": 151, "C44": 35.2, "C14": 2.6}, "density_g_per_cm3": 7.13, "hydrostatic_bulk_modulus_GPa": 85.3, "bulk_modulus_bounds_GPa": [85.3, 85.5], "shear_modulus_bounds_GPa": [46.9, 50.5], "universal_anisotropy_index": 0.39, "bulk_over_shear_modulus": 1.75, "young_moduli_along_x_y_z_GPa": [151, 151, 131], "linear_compressibilities_along_x_y_z_per_TPa": [3.67, 3.67, 4.38], "longitudinal_sound_speed_km_per_s": 4.59, "transverse_sound_speed_km_per_s": 2.61, "mean_sound_speed_km_per_s": 2.9, "debye_temperature_K": 426, "minimum_lattice_thermal_conductivity_W_per_m_K": 1.3}, "ground_state": {"method": "r²SCAN", "program": "dft", "energy_above_hull_meV_per_atom": 0, "magnetic_order": "none"}, "run_times": {"this_property": ["r²SCAN relaxation in a fixed cell for the elastic constants, 4 runs (8 atoms, 320 k-points): from 5 s to 12 s (both of those: 3 steps) on 16 vCPUs (Intel Xeon), summing to 32 s.", "r²SCAN relaxation in a fixed cell for the elastic constants (8 atoms, 320 k-points, 1 step): 6 s on 4 vCPUs (Intel Xeon).", "Together these used 8.9 vCPU-minutes."]}}